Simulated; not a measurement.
{"formula": "Ti6ZnBi", "space_group": "Pm-3", "property": "altermagnetism and spin splitting", "method": {"name": "r²SCAN", "program": "dft", "known_error": "Its classing of a given order agreed with a second analysis for all 137 antiferromagnets in our tests, so it is as sure as the calculated order and structure."}, "notes": ["In the calculated order, spins are parallel out to 2.49 Å, and opposed in all of the Ti–Ti pairs at 2.70 Å and in half at 3.18 Å. The real crystal's pattern can be another.", "The values leave out spin–orbit coupling.", "The remaining notes are on the crystal's structure and ground state.", "r²SCAN can give a metal moments that are too large, or that the real one lacks, and can choose the wrong order."], "caution": "The crystal's structure or ground state is in some doubt; see the notes after the results.", "values": {"is_altermagnet": false, "largest_spin_moment_within_a_sphere_μB": 0.52}, "structure": {"cell": {"a": 5.194}, "sites": [["Ti", "6f", 0.2401, 0, 0.5], ["Zn", "1a", 0, 0, 0], ["Bi", "1b", 0.5, 0.5, 0.5]], "relaxed_in": "r²SCAN", "starting_structure": "a calculated one from the Open Quantum Materials Database"}, "ground_state": {"method": "r²SCAN", "program": "dft", "energy_above_hull_meV_per_atom": 41, "magnetic_order": "antiferromagnetic", "kind_of_order_is_decided_in_this_method": false}, "notes_on_the_results": {"notes": ["It isn't an altermagnet, since a translation takes one spin's atoms to the other's, which makes the two spins' bands the same at every k-point. None of the orders that were searched is one.", "The remaining notes are on the crystal's structure and ground state.", "The magnetic order is undecided, since the lowest states are too close to rank with confidence.", "In its magnetic order, a distortion strains the crystal by up to 0.2% and shifts atoms by up to 0.03 Å, which is averaged out in the structure that is given."]}}